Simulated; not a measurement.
{"formula": "NdMgGa", "space_group": "P-62m", "property": "Bader charges", "method": {"name": "r²SCAN, with Bader's analysis of the density", "program": "our DFT code", "known_error": "In our tests on ten compounds of lanthanides with 4f in the core, our DFT code's charge on the lanthanide was 0.03 to 0.08 e higher than VASP's, and no other element's differed by more."}, "notes": ["Sites are numbered by element in the order of the structure's list, and are given only where an element's atoms differ by 0.05 e or more.", "A Bader charge is not an oxidation state: in a salt it's usually smaller, and in an alloy it also counts how the atoms share the space.", "Our own script averages the atoms' charges, and gives any maximum of the density on a bond between two like atoms of a non-metal or metalloid to those atoms.", "Electrons between the atoms, as in an electride, count as an atom's unless the density has a maximum there.", "The remaining notes are on the crystal's structure and ground state.", "Nd is calculated as trivalent, with its 4f electrons held in the core, so their moment and levels are left out. Its PAW file is pslibrary's, regenerated with an added f projector that was set by agreement with VASP."], "structure": {"cell": {"a": 7.453, "c": 4.531}, "sites": [["Nd", "3f", 0.423, 0, 0], ["Mg", "3g", 0.7579, 0, 0.5], ["Ga", "1a", 0, 0, 0], ["Ga", "2d", "1/3", "2/3", 0.5]], "relaxed_in": "r²SCAN", "starting_structure": "a measured one from the Crystallography Open Database"}, "values": {"mean_charges_e": {"Nd": 1.26, "Mg": 1.31, "Ga": -2.57}, "charges_of_unlike_sites_e": {"Ga1": -2.95, "Ga2": -2.39}, "mean_basin_volumes_Å3": {"Nd": 23.7, "Mg": 9.0, "Ga": 40.0}}, "ground_state": {"method": "r²SCAN", "program": "our DFT code", "energy_above_hull_meV_per_atom": 0, "magnetic_order_without_4f_moments": "none"}, "run_times": {"this_property": ["Our DFT code, r²SCAN single point with Bader charges (9 atoms, 539 k-points): 31 s on 4 vCPUs (AMD EPYC)."]}}